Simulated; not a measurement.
{"formula": "Tl2Ca3F8", "space_group": "C2/m", "property": "relaxed structure and formation energy", "method": {"name": "r²SCAN+rVV10", "program": "our DFT code", "known_error": "On layered crystals in our tests, it missed measured formation enthalpies by 0.08 eV per atom and volumes by 1.9% on average; but in 131 F-rich crystals, r²SCAN+rVV10, mostly without a U, made every volume smaller than the measured one, by 6% on average. Its competing phases and elements may have used any of our builds. Put on one zero, their energies agreed within 0.13 meV per atom in nine of ten, but about one magnetic run in fifty ended in another state."}, "notes": ["A learned potential took the relaxation's first steps, and DFT finished it. No distortion of lower symmetry was looked for, except any that an order of spins or orbitals brings, so the crystal may be unstable against one.", "The values with spin–orbit coupling rest on a further run, with no atom moved. All the others leave it out. In our tests on six compounds, our DFT code and VASP differed by 0.01 eV per atom on average in the coupling's effect on the formation energy.", "The hull is built from a list of measured and predicted phases of these elements, in the same method. Most of those were relaxed by a learned potential and then loosely by DFT, which in a few left the potential's cell as it was.", "Without spin–orbit coupling, which lowers free atoms of Tl, Pb, Bi and Po, the cohesive energy is too high.", "A label such as Ca1 counts that element's sites, in the structure's order.", "The formation energy is relative to hcp Tl, fcc Ca and F₂ molecules.", "Our list of phases has no other structure of this formula, so none was compared.", "Without spin–orbit coupling, the gap in r²SCAN+rVV10 of a halide of Tl or Pb is typically about 10% too narrow.", "With spin–orbit coupling a gap in r²SCAN+rVV10 is usually too narrow, so it needn't be nearer the real one than the gap without."], "structure": {"cell": {"a": 12.747, "b": 7.035, "c": 6.015, "beta": 110.82}, "sites": [["Tl", "4i", 0.2878, 0, 0.8427], ["Ca", "2a", 0, 0, 0], ["Ca", "4h", 0, 0.2572, 0.5], ["F", "4i", 0.0877, 0, 0.402], ["F", "4i", 0.3982, 0, 0.5466], ["F", "8j", 0.0975, 0.2217, 0.8892]], "relaxed_in": "r²SCAN+rVV10", "before_relaxation": {"source": "a calculated one from the Alexandria database", "space_group": "C2/m", "cell": {"a": 13.188, "b": 7.156, "c": 6.101, "beta": 110.46}, "sites": [["Tl", "4i", 0.2908, 0, 0.8445], ["Ca", "2a", 0, 0, 0], ["Ca", "4h", 0, 0.2569, 0.5], ["F", "4i", 0.0858, 0, 0.4003], ["F", "4i", 0.4021, 0, 0.5527], ["F", "8j", 0.0958, 0.2214, 0.8881]]}}, "values": {"formation_energy_eV_per_atom": -3.423, "energy_above_hull_meV_per_atom": 128, "cohesive_energy_eV_per_atom": 4.84, "band_gap_eV": 5.0, "gap_is_direct": false, "least_direct_gap_eV": 5.17, "density_g_per_cm3": 4.49, "volume_Å3_per_atom": 19.39, "magnetic_order": "none", "formation_energy_with_spin_orbit_eV_per_atom": -3.393, "band_gap_with_spin_orbit_eV": 4.8, "least_direct_gap_with_spin_orbit_eV": 4.97, "dimensions_of_bonding": 3, "is_polar": false, "nearest_neighbours_Å": {"Ca–F": 2.22, "Tl–F": 2.63}, "neighbours": {"Tl": "6 F (3 at 2.63, 1 at 2.95 and 2 at 2.98 Å)", "Ca1": "6 F (4 at 2.24 and 2 at 2.27 Å) [CaF₆ octahedron, angles 78 to 102°]", "Ca2": "6 F (2 at 2.22, 2 at 2.24 and 2 at 2.31 Å) [CaF₆ octahedron, angles 77 to 102°]", "F1": "3 Ca (1 at 2.27 and 2 at 2.31 Å) and 1 Tl at 2.95 Å", "F2": "2 Ca at 2.22 Å (100° apart) and 1 Tl at 2.63 Å", "F3": "2 Ca at 2.24 Å (103° apart) and 2 Tl at 2.63 and 2.98 Å"}, "shortest_distances_of_other_pairs_Å": {"Ca–Ca": 3.42, "Tl–Ca": 3.95}, "lowest_mixture_of_other_formulas": [{"formula": "CaF2", "space_group": "Fm-3m", "share_of_atoms": 0.692, "formation_energy_eV_per_atom": -4.289, "structure_is_from": "the Materials Project"}, {"formula": "TlF", "space_group": "Pbcm", "share_of_atoms": 0.308, "formation_energy_eV_per_atom": -1.889, "structure_is_from": "the Materials Project"}], "energy_above_that_mixture_meV_per_atom": 128}, "notes_on_the_results": {"notes": ["Through its 6 F, Tl shares edges with 2 Tl and 3 Ca, and corners with 7 Ca. Through its 6 F, Ca1 shares edges with 2 Tl and 4 Ca, and corners with 6 Tl. Through its 6 F, Ca2 shares edges with 2 Tl and 4 Ca, and corners with 4 Tl.", "No moments survive from a start with parallel spins.", "The band gap is indirect, from a point near k = (0.44, 0, 0.24) to the zone-boundary point k = (0.5, 0.5, −0.5). The least direct gap lies at a point near k = (0.44, 0.38, −0.56). Here k is in the reciprocal axes of the conventional cell."]}, "run_times": {"relaxation_and_ground_state": ["The learned potential PET-MAD, first guess at the structure, which DFT may not use (13 atoms): 9 s on 4 vCPUs (AMD EPYC).", "Our DFT code, r²SCAN+rVV10 single point, 2 runs (13 atoms): 19 s (48 k-points, spin-polarised) and 22 s (30 k-points) on 4 vCPUs (Intel Xeon).", "Our DFT code, r²SCAN+rVV10 relaxation, 2 runs (13 atoms): 9 s (48 k-points, 7 steps) and 9 s (162 k-points, 2 steps) on 16 vCPUs (Intel Xeon).", "Our DFT code, r²SCAN+rVV10 single point with band energies, 3 runs (13 atoms, 48 k-points): from 9 s (bands at 56 k-points) to 15 s (bands at 85 k-points) on 16 vCPUs (Intel Xeon), summing to 36 s.", "Our DFT code, r²SCAN+rVV10+SOC single point with band energies, 2 runs (13 atoms, 30 k-points): 6 s (bands at 12 k-points) and 31 s (with a search for the band edges over many further k-points) on 16 vCPUs.", "Together these used 28 vCPU-minutes."]}}